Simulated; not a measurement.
{"formula": "Ca3BiAs", "space_group": "Pmmn", "property": "band gap under pressure", "method": {"name": "r²SCAN+rVV10, from cells of slightly less and more volume with the shape and atoms relaxed, at 0 K", "program": "dft", "known_error": "In our tests of r²SCAN on nine mostly stiff crystals without moments, the gap's dE/d ln V was on average 1.0 eV from the measured one and its dE/dP 7 meV per GPa, though a soft crystal's error per GPa can be many times that."}, "notes": ["The slopes leave out spin–orbit coupling, which can change them.", "The remaining notes are on the crystal's structure and ground state.", "Without spin–orbit coupling, the gap in r²SCAN+rVV10 of a compound of Pb, Bi or Po can be far wider than the real one, as it is in PbTe and Bi₂Te₃.", "With spin–orbit coupling a gap in r²SCAN+rVV10 is usually too narrow, so it needn't be nearer the real one than the gap without."], "values": {"gap_slope_with_pressure_meV_per_GPa": -29.3, "gap_slope_with_log_volume_eV": 1.19, "least_direct_gap_slope_with_log_volume_eV": 1.19, "hydrostatic_bulk_modulus_GPa": 40.7}, "structure": {"origin_choice": 2, "cell": {"a": 4.583, "b": 7.231, "c": 9.14}, "sites": [["Ca", "2a", 0.25, 0.25, 0.0728], ["Ca", "4e", 0.25, 0.0098, 0.6611], ["Bi", "2b", 0.25, 0.75, 0.1514], ["As", "2a", 0.25, 0.25, 0.3951]], "relaxed_in": "r²SCAN+rVV10", "starting_structure": "a calculated one from the Alexandria database"}, "ground_state": {"method": "r²SCAN+rVV10", "program": "dft", "energy_above_hull_meV_per_atom": 0, "band_gap_eV": 0.96, "band_gap_with_spin_orbit_eV": 0.73, "magnetic_order": "none"}, "notes_on_the_results": {"notes": ["With 2% less and more volume (steps of 0.02 in ln V), and the shape and atoms relaxed, the pressure changes by +0.84 and −0.78 GPa, which is a bulk modulus of 40.7 GPa. Each 1% of volume changes a by 0.22%, b by 0.41% and c by 0.38%.", "The r²SCAN+rVV10 gap changes by −25 meV when squeezed and by +23 meV when stretched, so dE/d ln V is 1.19 eV and dE/dP is −29.3 meV per GPa.", "The gap stays direct, so the least direct gap has nearly the same slope."]}, "run_times": {"this_property": ["r²SCAN+rVV10 relaxation in a fixed cell, 6 runs (10 atoms, 120 k-points): from 14 s (3 steps) to 30 s (4 steps) on 16 vCPUs (AMD EPYC), summing to 1.9 min.", "r²SCAN+rVV10 single point with band energies, 3 runs (10 atoms, 90 k-points, bands at 39 k-points): 9 to 13 s each on 16 vCPUs (AMD EPYC), summing to 32 s.", "Together these used 38 vCPU-minutes."]}}